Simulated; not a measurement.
{"formula": "C11H7Cl2NS", "space_group": "P2_1", "property": "effective masses", "method": {"name": "r²SCAN+rVV10 without spin–orbit coupling or phonons, as the bare bands' conductivity masses, averaged over each edge's carriers at 300 K", "program": "The DFT code and BoltzTraP2 26.3.1"}, "notes": ["A carrier's mass is the harmonic mean over directions.", "The distance to the next band is the least at one k-point, among the states within 0.1 eV of the edge.", "Values are capped at 50 mₑ. A heavier mass is only rough, and the interpolation's noise can make it far too light.", "Coordinates of k are in the reciprocal axes of the conventional cell.", "The remaining notes are on the crystal's structure and ground state.", "In a crystal of molecules, the gap in r²SCAN+rVV10 was typically 35 to 45% narrower than by G₀W₀ in our tests."], "values": {"electron_mass_mₑ": 4.5, "electron_masses_by_direction_mₑ": {"along b": 3.4, "at 5° from [10−1]": 3.8, "at 15° from [101]": 8.8}, "electron_density_of_states_mass_mₑ": 4.7, "effective_density_of_conduction_states_at_300_K_per_cm3": 2.6e+20, "conduction_bottom_at": "Γ", "distance_to_the_next_conduction_band_eV": 0.07, "hole_mass_mₑ": 7.2, "hole_masses_by_direction_mₑ": {"along b": 2.8, "at 6° from the normal to the bc plane": 21, "at 6° from c": "over 50"}, "hole_density_of_states_mass_mₑ": 13, "effective_density_of_valence_states_at_300_K_per_cm3": 1.1e+21, "valence_top_at": "near k = (0.5, 0.4, 0)", "distance_to_the_next_valence_band_eV": 0.0}, "structure": {"cell": {"a": 7.347, "b": 7.949, "c": 8.757, "beta": 94.29}, "sites": [["C", "2a", 0.0192, 0, 0.2876], ["C", "2a", 0.1214, 0.1171, 0.0562], ["C", "2a", 0.1417, 0.379, 0.4586], ["C", "2a", 0.1482, 0.5776, 0.7529], ["C", "2a", 0.1574, 0.0194, 0.1869], ["C", "2a", 0.1578, 0.468, 0.3231], ["C", "2a", 0.1689, 0.6678, 0.8881], ["C", "2a", 0.2853, 0.2792, 0.5203], ["C", "2a", 0.3207, 0.4603, 0.252], ["C", "2a", 0.4479, 0.2742, 0.4495], ["C", "2a", 0.4662, 0.366, 0.3163], ["H", "2a", 0.0455, 0.5438, 0.2743], ["H", "2a", 0.261, 0.5655, 0.6811], ["H", "2a", 0.2689, 0.2067, 0.623], ["H", "2a", 0.2989, 0.726, 0.9239], ["H", "2a", 0.3334, 0.5295, 0.1468], ["H", "2a", 0.4057, 0.8646, 0.7372], ["H", "2a", 0.4401, 0.6984, 0.5009], ["N", "2a", 0.0362, 0.6893, 0.9828], ["S", "2a", 0.0688, 0.8823, 0.4547], ["Cl", "2a", 0.2931, 0.1479, 0.9325], ["Cl", "2a", 0.3638, 0.9209, 0.2241]], "relaxed_in": "r²SCAN+rVV10", "starting_structure": "a measured one from the Crystallography Open Database"}, "ground_state": {"method": "r²SCAN+rVV10", "program": "dft", "energy_above_hull_meV_per_atom": 286, "magnetic_order": "none"}, "notes_on_the_results": {"notes": ["Holes, whose edge lies at a point near k = (0.5, 0.4, 0): 2.81 mₑ along b, 20.7 at 6° from the normal to the bc plane and 74 at 6° from c, with a harmonic mean of 7.19. Their density-of-states mass, with all bands and valleys, is 12.7 mₑ. At the edge's own wavevector, the next band lies 0.03 eV lower. Among the states within 0.1 eV of the edge, that vertical distance falls to zero.", "The remaining notes are on the crystal's structure and ground state.", "Its volume ends 7% smaller than in the measured structure from which it began. The calculation leaves out thermal and zero-point expansion."], "on_the_method": {"known_error": "We have no test on crystals of molecules or on bands as narrow as its electrons' and holes', whose masses depend strongly on the functional, and whose real carriers often hop as small polarons."}}, "run_times": {"this_property": ["r²SCAN+rVV10 single point with band energies, 6 runs (44 atoms, 3×3×3 k-mesh): from 10 s (bands at 1 k-point) to 99 s (bands at 205 k-points) on 16 vCPUs, summing to 4.9 min.", "BoltzTraP2, band interpolation and Boltzmann transport (44 atoms, 6 bands, 464 irreducible k-points): 4 s on 4 vCPUs (AMD EPYC).", "Together these used 79 vCPU-minutes."]}}